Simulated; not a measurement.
{"formula": "ZrP2O6F2", "space_group": "P-3m1", "property": "band gap under pressure", "method": {"name": "r²SCAN+rVV10, from cells of slightly less and more volume with the shape and atoms relaxed, at 0 K", "program": "dft", "known_error": "In our tests of r²SCAN on nine mostly stiff crystals without moments, the gap's dE/d ln V was on average 1.0 eV from the measured one and its dE/dP 7 meV per GPa, though a soft crystal's error per GPa can be many times that."}, "notes": ["Its molecules, chains or layers are only weakly bound to one another, so the modulus, and any slope per GPa, is rough.", "The remaining notes are on the crystal's structure and ground state.", "The gap in r²SCAN+rVV10 is typically 20 to 30% too narrow, by our tests."], "caution": "Some of these results are doubtful; see the notes after them.", "structure": {"cell": {"a": 5.464, "c": 5.695}, "sites": [["Zr", "1a", 0, 0, 0], ["P", "2d", "1/3", "2/3", 0.2771], ["O", "6i", 0.1796, 0.8204, 0.2067], ["F", "2d", "1/3", "2/3", 0.549]], "relaxed_in": "r²SCAN+rVV10", "starting_structure": "a calculated one from the Open Quantum Materials Database"}, "values": {"gap_slope_with_pressure_meV_per_GPa": -22.7, "gap_slope_with_log_volume_eV": 0.37, "least_direct_gap_slope_with_log_volume_eV": 0.37, "hydrostatic_bulk_modulus_GPa": 16.4}, "ground_state": {"method": "r²SCAN+rVV10", "program": "dft", "energy_above_hull_meV_per_atom": 0, "band_gap_eV": 4.8, "magnetic_order": "none"}, "notes_on_the_results": {"notes": ["With 2% less and more volume (steps of 0.02 in ln V), and the shape and atoms relaxed, the pressure changes by +0.34 and −0.31 GPa, which is a bulk modulus of 16.4 GPa. Each 1% of volume changes a by −0.02% and c by 1.03%.", "The r²SCAN+rVV10 gap changes by −8 meV when squeezed and by +7 meV when stretched, so dE/d ln V is 0.37 eV and dE/dP is −22.7 meV per GPa.", "The gap stays direct, so the least direct gap has nearly the same slope.", "Its elastic constants didn't settle whether the structure is mechanically stable, and these results are for it with its symmetry kept.", "A slope of under 1 eV in the volume is within the method's error, so even its sign is unsure.", "The remaining notes are on the crystal's structure and ground state.", "The crystal's relaxation began in space group P-3 with 11 atoms in the primitive cell, and ended within 0.03 Å of the higher symmetry of space group P-3m1."]}, "run_times": {"this_property": ["r²SCAN+rVV10 relaxation in a fixed cell, 5 runs (11 atoms, 324 k-points): from 6 s (3 steps) to 12 s (4 steps) on 16 vCPUs (AMD EPYC), summing to 48 s.", "r²SCAN+rVV10 single point with band energies, 3 runs (11 atoms): from 8 s to 9 s (both of those: 72 k-points, bands at 55 k-points) on 4 vCPUs (AMD EPYC), summing to 26 s.", "Together these used 15 vCPU-minutes."]}}